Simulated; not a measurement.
{"formula": "Ba2SnAsP", "space_group": "P2_1/m", "property": "band gap", "method": {"name": "HSE06, without phonons or spin–orbit coupling, but for the values that name the coupling", "program": "dft", "known_error": "In our tests on 27 semiconductors to which it gave under 1 eV, HSE06 missed the measured gap by 0.2 eV on average."}, "notes": ["HSE06's band edges were sought on its k-mesh, at points where the ground state's bands lie at or near their edges, and where its own levels pointed to a narrower gap. So a place that symmetry doesn't fix is usually taken from those bands, and is only rough.", "The change that spin–orbit coupling makes to the gap is from HSE06 made self-consistent with it.", "Coordinates of k are in the reciprocal axes of the conventional cell."], "caution": "The crystal's structure or ground state is in some doubt; see the notes after the results.", "structure": {"cell": {"a": 8.172, "b": 4.333, "c": 9.141, "beta": 89.96}, "sites": [["Ba", "2e", 0.2142, 0.25, 0.4702], ["Ba", "2e", 0.2402, 0.25, 0.9947], ["Sn", "2e", 0.5792, 0.25, 0.3086], ["As", "2e", 0.8973, 0.25, 0.2513], ["P", "2e", 0.5718, 0.25, 0.8017]], "relaxed_in": "r²SCAN+rVV10", "starting_structure": "a calculated one from the Alexandria database"}, "values": {"band_gap_eV": 0.44, "gap_type": "indirect", "valence_top_at": "near k = (0, 0.07, 0.5)", "conduction_bottom_at": "zone-boundary point k = (0.5, 0, 0.5)", "least_direct_gap_eV": 0.56, "least_direct_gap_at": "zone-boundary point k = (0, 0, 0.5)", "band_gap_with_spin_orbit_eV": 0.43, "least_direct_gap_with_spin_orbit_eV": 0.55}, "ground_state": {"method": "r²SCAN+rVV10", "program": "dft", "energy_above_hull_meV_per_atom": 92, "band_gap_eV": 0.19, "band_gap_with_spin_orbit_eV": 0.19, "magnetic_order": "none"}, "notes_on_the_results": {"notes": ["The coupling changes the ground state's gap by at most a third, and on average narrows its direct gaps by under a third of the least one, so the bands are taken not to be inverted by it.", "The remaining notes are on the crystal's structure and ground state.", "The crystal's relaxation moved far from the starting structure."]}, "run_times": {"this_property": ["HSE06 single point with band energies, 2 runs (10 atoms, 72 k-points): 22 s (bands at 3 k-points) and 26 s (bands at 6 k-points) on 32 vCPUs (AMD EPYC).", "HSE06 single point with band energies, 6 runs (10 atoms): from 16 s (18 k-points, bands at 10 k-points) to 23 s (30 k-points, bands at 7 k-points) on 16 vCPUs (AMD EPYC), summing to 1.8 min.", "HSE06+SOC single point with band energies, 2 runs (10 atoms, 30 k-points): 75 s (bands at 3 k-points) and 89 s (bands at 7 k-points) on 32 vCPUs (AMD EPYC).", "Together these used 2.4 vCPU-hours."]}}